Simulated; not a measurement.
{"series": "A free film of a compound in the phase cubic P-43m (the rhombohedral R3m phase before any strain) with (111) faces, 5 layers of cations thick, at -3% biaxial strain, bare", "what_changes": "the compound", "about": "These values are gathered from the members' own records, and the series may have further members that aren't given here. A pair of members is compared in the methods that have both. The methods disagree on it if two put it in opposite orders, each by more than any stated margin, and it's otherwise too close to tell if one is within that margin. Signs are counted likewise. A percentage is null where the mean size is within the margin. Agreement between methods doesn't show that they're right.", "quantities": [{"quantity": "the mean surface energy of its two faces, in J/m²", "methods_and_checks": ["Single points, in VASP unless another code is named, on r²SCAN+rVV10 structures that the learned potential PET-MAD searched, at 0 K with static nuclei. One-shot HSE06 is HSE06's energy and levels on r²SCAN+rVV10's orbitals, without self-consistency. r²SCAN+rVV10's bare surface energies, as means over Wulff shapes, against 17 measured on oxides, nearly all by calorimetry on powders: 28% off on average (our mark is 25%), and 7 are too large in size; the changes between them are 79% off (mark 50%), and 37 of 49 go the right way. This missed our marks. The measurements disagree too: monoclinic ZrO2 has 3.45 J/m² by its heat of solution (Radha et al., 2009), and 1.93 by that of adsorbing water (Drazin and Castro, 2015). r²SCAN+rVV10's shifts of the outer atoms, against 18 from diffraction on TiO2, Al2O3, MgO and ZnO: 64% off on average (our mark is 40%), and 12 are too large in size; 16 of 18 have the right sign. This missed our marks. A search with twice the effort, from another seed, found a lower form, by over 0.02 J/m², in 0 of 40 bare films that keep their phase. The largest gain was 0.00 J/m², or 0% of their mean surface energy. The records give the forms so found, but a film with no such start may have missed as much."], "members": [{"member": "HfO2", "note": "It keeps its phase only while its symmetry is held.", "r²SCAN+rVV10": 1.204, "r²SCAN": 0.95, "PBEsol": 0.907, "LDA": 1.16, "one-shot HSE06": 0.836}, {"member": "ZrO2", "note": "It keeps its phase only while its symmetry is held.", "r²SCAN+rVV10": 1.143, "r²SCAN": 0.908, "PBEsol": 0.892, "LDA": 1.131, "one-shot HSE06": 0.826}], "agreement": {"margin": 0.02, "all methods": {"on_each_member's_sign": {"agree": 2, "disagree": 0}, "on_each_pair's_order": {"agree": 0, "disagree": 0, "too_close_to_tell": 1}}, "r²SCAN against r²SCAN+rVV10": {"on_each_member's_sign": {"agree": 2, "disagree": 0}, "on_each_pair's_order": {"agree": 1, "disagree": 0}, "mean_difference": -0.244, "mean_absolute_difference_as_percent_of_the_mean_size": 20.8, "mean_absolute_difference_in_changes_between_members_as_percent_of_their_mean_size": 31.1}, "PBEsol against r²SCAN+rVV10": {"on_each_member's_sign": {"agree": 2, "disagree": 0}, "on_each_pair's_order": {"agree": 0, "disagree": 0, "too_close_to_tell": 1}, "mean_difference": -0.274, "mean_absolute_difference_as_percent_of_the_mean_size": 23.3, "mean_absolute_difference_in_changes_between_members_as_percent_of_their_mean_size": 75.4}, "LDA against r²SCAN+rVV10": {"on_each_member's_sign": {"agree": 2, "disagree": 0}, "on_each_pair's_order": {"agree": 1, "disagree": 0}, "mean_difference": -0.028, "mean_absolute_difference_as_percent_of_the_mean_size": 2.4, "mean_absolute_difference_in_changes_between_members_as_percent_of_their_mean_size": 52.5}, "one-shot HSE06 against r²SCAN+rVV10": {"on_each_member's_sign": {"agree": 2, "disagree": 0}, "on_each_pair's_order": {"agree": 0, "disagree": 0, "too_close_to_tell": 1}, "mean_difference": -0.343, "mean_absolute_difference_as_percent_of_the_mean_size": 29.2, "mean_absolute_difference_in_changes_between_members_as_percent_of_their_mean_size": 83.6}}}, {"quantity": "the film's energy over the compound's usual crystal, in meV per cation", "methods_and_checks": ["Single points, in VASP unless another code is named, on r²SCAN+rVV10 structures that the learned potential PET-MAD searched, at 0 K with static nuclei. One-shot HSE06 is HSE06's energy and levels on r²SCAN+rVV10's orbitals, without self-consistency. r²SCAN+rVV10's bare surface energies, as means over Wulff shapes, against 17 measured on oxides, nearly all by calorimetry on powders: 28% off on average (our mark is 25%), and 7 are too large in size; the changes between them are 79% off (mark 50%), and 37 of 49 go the right way. This missed our marks. The measurements disagree too: monoclinic ZrO2 has 3.45 J/m² by its heat of solution (Radha et al., 2009), and 1.93 by that of adsorbing water (Drazin and Castro, 2015). r²SCAN+rVV10's shifts of the outer atoms, against 18 from diffraction on TiO2, Al2O3, MgO and ZnO: 64% off on average (our mark is 40%), and 12 are too large in size; 16 of 18 have the right sign. This missed our marks. A search with twice the effort, from another seed, found a lower form, by over 0.02 J/m², in 0 of 40 bare films that keep their phase. The largest gain was 0.00 J/m², or 0% of their mean surface energy. The records give the forms so found, but a film with no such start may have missed as much."], "members": [{"member": "HfO2", "note": "It keeps its phase only while its symmetry is held.", "r²SCAN+rVV10": 514.1, "r²SCAN": 476.9, "PBEsol": 437.1, "LDA": 456.5, "one-shot HSE06": 450.0}, {"member": "ZrO2", "note": "It keeps its phase only while its symmetry is held.", "r²SCAN+rVV10": 441.8, "r²SCAN": 408.4, "PBEsol": 374.3, "LDA": 383.7, "one-shot HSE06": 388.3}], "agreement": {"margin": 3.0, "all methods": {"on_each_member's_sign": {"agree": 2, "disagree": 0}, "on_each_pair's_order": {"agree": 1, "disagree": 0}}, "r²SCAN against r²SCAN+rVV10": {"on_each_member's_sign": {"agree": 2, "disagree": 0}, "on_each_pair's_order": {"agree": 1, "disagree": 0}, "mean_difference": -35.3, "mean_absolute_difference_as_percent_of_the_mean_size": 7.4, "mean_absolute_difference_in_changes_between_members_as_percent_of_their_mean_size": 5.3}, "PBEsol against r²SCAN+rVV10": {"on_each_member's_sign": {"agree": 2, "disagree": 0}, "on_each_pair's_order": {"agree": 1, "disagree": 0}, "mean_difference": -72.2, "mean_absolute_difference_as_percent_of_the_mean_size": 15.1, "mean_absolute_difference_in_changes_between_members_as_percent_of_their_mean_size": 13.1}, "LDA against r²SCAN+rVV10": {"on_each_member's_sign": {"agree": 2, "disagree": 0}, "on_each_pair's_order": {"agree": 1, "disagree": 0}, "mean_difference": -57.9, "mean_absolute_difference_as_percent_of_the_mean_size": 12.1, "mean_absolute_difference_in_changes_between_members_as_percent_of_their_mean_size": 0.7}, "one-shot HSE06 against r²SCAN+rVV10": {"on_each_member's_sign": {"agree": 2, "disagree": 0}, "on_each_pair's_order": {"agree": 1, "disagree": 0}, "mean_difference": -58.8, "mean_absolute_difference_as_percent_of_the_mean_size": 12.3, "mean_absolute_difference_in_changes_between_members_as_percent_of_their_mean_size": 14.7}}}, {"quantity": "the film's gap, in eV", "methods_and_checks": ["Single points, in VASP unless another code is named, on r²SCAN+rVV10 structures that the learned potential PET-MAD searched, at 0 K with static nuclei. One-shot HSE06 is HSE06's energy and levels on r²SCAN+rVV10's orbitals, without self-consistency. The crystals' ionisation energies in HSE06, one-shot or self-consistent, against 9 from photoemission on oxides and GaN: 7% off on average (our mark is 10%), and 3 are too large in size; the changes between them are 71% off (mark 50%), and 24 of 27 go the right way. This missed our marks. A search with twice the effort, from another seed, found a lower form, by over 0.02 J/m², in 0 of 40 bare films that keep their phase. The largest gain was 0.00 J/m², or 0% of their mean surface energy. The records give the forms so found, but a film with no such start may have missed as much. One-shot gaps are wider than self-consistent ones by 10% in TiO2, 32% in CeO2, and within 5% of them in our other compounds that had both."], "members": [{"member": "HfO2", "note": "It keeps its phase only while its symmetry is held.", "r²SCAN+rVV10": 4.56, "one-shot HSE06": 5.81}, {"member": "ZrO2", "note": "It keeps its phase only while its symmetry is held.", "r²SCAN+rVV10": 4.22, "one-shot HSE06": 5.47}], "agreement": {"margin": 0.05, "one-shot HSE06 against r²SCAN+rVV10": {"on_each_member's_sign": {"agree": 2, "disagree": 0}, "on_each_pair's_order": {"agree": 1, "disagree": 0}, "mean_difference": 1.25, "mean_absolute_difference_as_percent_of_the_mean_size": 28.5, "mean_absolute_difference_in_changes_between_members_as_percent_of_their_mean_size": 0.0}}}, {"quantity": "the crystal's ionisation energy through the film's faces, as their mean, in eV", "methods_and_checks": ["Single points, in VASP unless another code is named, on r²SCAN+rVV10 structures that the learned potential PET-MAD searched, at 0 K with static nuclei. One-shot HSE06 is HSE06's energy and levels on r²SCAN+rVV10's orbitals, without self-consistency. The crystals' ionisation energies in HSE06, one-shot or self-consistent, against 9 from photoemission on oxides and GaN: 7% off on average (our mark is 10%), and 3 are too large in size; the changes between them are 71% off (mark 50%), and 24 of 27 go the right way. This missed our marks. A search with twice the effort, from another seed, found a lower form, by over 0.02 J/m², in 0 of 40 bare films that keep their phase. The largest gain was 0.00 J/m², or 0% of their mean surface energy. The records give the forms so found, but a film with no such start may have missed as much. One-shot gaps are wider than self-consistent ones by 10% in TiO2, 32% in CeO2, and within 5% of them in our other compounds that had both."], "members": [{"member": "HfO2", "note": "It keeps its phase only while its symmetry is held.", "r²SCAN+rVV10": 7.64, "one-shot HSE06": 8.36}, {"member": "ZrO2", "note": "It keeps its phase only while its symmetry is held.", "r²SCAN+rVV10": 7.57, "one-shot HSE06": 8.31}], "agreement": {"margin": 0.05, "one-shot HSE06 against r²SCAN+rVV10": {"on_each_member's_sign": {"agree": 2, "disagree": 0}, "on_each_pair's_order": {"agree": 0, "disagree": 0, "too_close_to_tell": 1}, "mean_difference": 0.73, "mean_absolute_difference_as_percent_of_the_mean_size": 9.6, "mean_absolute_difference_in_changes_between_members_as_percent_of_their_mean_size": 28.6}}}, {"quantity": "the mean surface stress, in N/m", "methods_and_checks": ["Single points, in VASP unless another code is named, on r²SCAN+rVV10 structures that the learned potential PET-MAD searched, at 0 K with static nuclei. One-shot HSE06 is HSE06's energy and levels on r²SCAN+rVV10's orbitals, without self-consistency. It hasn't been checked against measurements. A search with twice the effort, from another seed, found a lower form, by over 0.02 J/m², in 0 of 40 bare films that keep their phase. The largest gain was 0.00 J/m², or 0% of their mean surface energy. The records give the forms so found, but a film with no such start may have missed as much."], "members": [{"member": "HfO2", "note": "It keeps its phase only while its symmetry is held.", "r²SCAN+rVV10": 6.23}, {"member": "ZrO2", "note": "It keeps its phase only while its symmetry is held.", "r²SCAN+rVV10": 5.73}]}, {"quantity": "the vacuum's level beside the polarisation's negative face, over that beside its positive one, in eV", "methods_and_checks": ["Single points, in VASP unless another code is named, on r²SCAN+rVV10 structures that the learned potential PET-MAD searched, at 0 K with static nuclei. One-shot HSE06 is HSE06's energy and levels on r²SCAN+rVV10's orbitals, without self-consistency. It hasn't been checked against measurements. A search with twice the effort, from another seed, found a lower form, by over 0.02 J/m², in 0 of 40 bare films that keep their phase. The largest gain was 0.00 J/m², or 0% of their mean surface energy. The records give the forms so found, but a film with no such start may have missed as much."], "members": [{"member": "HfO2", "note": "It keeps its phase only while its symmetry is held.", "r²SCAN+rVV10": 0.58, "r²SCAN": 0.58, "PBEsol": 0.53, "LDA": 0.53}, {"member": "ZrO2", "note": "It keeps its phase only while its symmetry is held.", "r²SCAN+rVV10": 0.49, "r²SCAN": 0.5, "PBEsol": 0.46, "LDA": 0.47}], "agreement": {"margin": 0.05, "all methods": {"on_each_member's_sign": {"agree": 2, "disagree": 0}, "on_each_pair's_order": {"agree": 1, "disagree": 0}}, "r²SCAN against r²SCAN+rVV10": {"on_each_member's_sign": {"agree": 2, "disagree": 0}, "on_each_pair's_order": {"agree": 1, "disagree": 0}, "mean_difference": 0.005, "mean_absolute_difference_as_percent_of_the_mean_size": 0.9, "mean_absolute_difference_in_changes_between_members_as_percent_of_their_mean_size": 11.1}, "PBEsol against r²SCAN+rVV10": {"on_each_member's_sign": {"agree": 2, "disagree": 0}, "on_each_pair's_order": {"agree": 1, "disagree": 0}, "mean_difference": -0.04, "mean_absolute_difference_as_percent_of_the_mean_size": 7.5, "mean_absolute_difference_in_changes_between_members_as_percent_of_their_mean_size": 22.2}, "LDA against r²SCAN+rVV10": {"on_each_member's_sign": {"agree": 2, "disagree": 0}, "on_each_pair's_order": {"agree": 1, "disagree": 0}, "mean_difference": -0.035, "mean_absolute_difference_as_percent_of_the_mean_size": 6.5, "mean_absolute_difference_in_changes_between_members_as_percent_of_their_mean_size": 33.3}}}]}